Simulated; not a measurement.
{"formula": "Ca2CuGe3", "space_group": "Fmmm", "property": "orbital make-up of the electronic states", "method": {"name": "r²SCAN, with Löwdin's projections of the states", "program": "our DFT code", "known_error": "In our tests on 61 crystals, our DFT code and VASP agreed within 0.05 eV on a centre and 1 point on a share nine times in ten, but another choice of orbitals often changes a share by 10 to 60% of itself, and typically moves a centre by 0.1 eV, or by 0.3 for an early metal's d and 0.7 for a metal's p."}, "notes": ["Our DFT code projects the states on free atoms' orbitals, made orthogonal by Löwdin's method, and our own script averages over energy, so counts and shares are approximate.", "A shell's centre is the mean energy of the middle 80% of its filled states, over all its element's atoms, and its marks are the means around their 10% and 90% points. Its count includes its share of the bonds, so a formally empty shell has one too.", "Energies are from the Fermi level, and states are counted down to −12 eV, or −17 for Ge 4s and Ge 4p. A shell may have gaps between its marks, so its centre is a mean and needn't be a level. Weight in a distant band can pull a mark far out, and the centre too.", "Densities of states are of both spins, and are converged to about 5%, except beside narrow peaks and in dips. Those at the Fermi level are averaged over about 0.1 eV, so beside a steep edge they take in its tail.", "The rest of the states lies in shells that aren't named, such as most elements' outer s, or in no orbital, as between the atoms. Most metals' empty p shells aren't projected on, so their neighbours' counts and shares take in part of that weight.", "The empty d shell of Ca is projected on for the shares, and not for the counts.", "The d shell of Ca is wide enough to take in part of the neighbours' states, so its weight at the Fermi level can be too high."], "structure": {"cell": {"a": 8.259, "b": 8.705, "c": 14.318}, "sites": [["Ca", "8f", 0.25, 0.25, 0.25], ["Ca", "8h", 0, 0.2443, 0], ["Cu", "8i", 0, 0, 0.3332], ["Ge", "8i", 0, 0, 0.1706], ["Ge", "16n", 0.2428, 0, 0.415]], "relaxed_in": "r²SCAN", "starting_structure": "a calculated one from the Open Quantum Materials Database"}, "values": {"filled_shells": {"Cu 3d": {"electrons_per_atom": 9.8, "centre_eV": -3.49, "lower_mark_eV": -4.2, "upper_mark_eV": -2.6}, "Ge 4s": {"electrons_per_atom": 1.5, "centre_eV": -9.03, "lower_mark_eV": -11.3, "upper_mark_eV": -4.2}, "Ge 4p": {"electrons_per_atom": 3.5, "centre_eV": -2.95, "lower_mark_eV": -7.0, "upper_mark_eV": -0.8}}, "states_at_the_fermi_level_per_eV_per_atom": 0.15, "mean_states_per_eV_per_atom_in_ranges_from_the_fermi_level": {"−1.5 to 0 eV": 0.35, "−0.3 to 0 eV": 0.22, "0 to 0.3 eV": 0.16, "0 to 1.5 eV": 0.29}, "shares_at_the_fermi_level_percent": {"Ge 4p": 49, "Ca 3d": 36, "Cu 3d": 4, "Ge 4s": 1, "the rest": 9}, "states_at_the_fermi_level_per_eV_per_atom_of_its_element": {"Ca 3d": 0.16, "Cu 3d": 0.039, "Ge 4s": 0.004, "Ge 4p": 0.15}}, "ground_state": {"method": "r²SCAN", "program": "our DFT code", "energy_above_hull_meV_per_atom": 0, "magnetic_order": "none"}, "notes_on_the_results": {"notes": ["Within 1.5 eV of the Fermi level the density of states, per eV and atom and averaged over about 0.1 eV, is highest (0.49) at −1.00 eV. Within 1.5 eV of the Fermi level it is lowest (0.14) at +0.05 eV."]}, "run_times": {"this_property": ["Our DFT code, r²SCAN single point with density of states, 2 runs (12 atoms, 7×7×7 k-mesh, 12×12×12 k-mesh for the density of states): 38 to 46 s each on 16 vCPUs (AMD EPYC).", "Of these, the runs added for the analysis of the shells (methods run: r²SCAN) used 12 vCPU-minutes.", "Of these, the runs added for the analysis of the Fermi level (methods run: r²SCAN) used 10 vCPU-minutes.", "A calculation may also rest on runs that weren't added for it."]}}